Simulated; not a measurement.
{"material": "amorphous Nb₀.₉Mg₀.₁O₂.₀₁N₀.₂₂ on GaN", "family": "amorphous insulators on GaN and silicon carbide", "design": {"channel": "GaN", "host": "Nb", "guest": "Mg", "share": 0.1, "nitrogen": 0.1}, "what": "one cell of amorphous Nb₀.₉Mg₀.₁O₂.₀₁N₀.₂₂", "formula": "Mg3Nb27N7O60", "method": "Quenched from the melt with the learned potential PET-MAD, which also gave the vibrations, and relaxed with its cell in r²SCAN (our DFT code). The gap with vibrations is from one snapshot, so its difference from the gap at rest is noisy. A gap is at Γ. It passes over one filled level for every 20 anions, and up to as many empty ones that are spread over fewer than ten atoms. The optical permittivity is from r²SCAN in VASP.", "check_against_measurements": {"summary": "Barriers for holes were compared with 18 photoemission values from three groups, mostly of simple oxides on GaN. A change of insulator within one group's values was 0.63 eV off, against 1.03 eV for predicting no change, but among the metal oxides alone it was hardly better than predicting no change. Barriers for electrons failed the same check (1.6 eV off, no better than no change), and oxynitrides, the interface's own dipole and the other properties are unchecked.", "properties": {"barrier for holes": {"bar": "missed, with an error in a change of 0.63 eV, where 0.5 was allowed and predicting no change gives 1.03", "least_change_taken_as_resolved": "0.65 eV"}}, "failed": {"barrier for electrons": "an error in a change of 1.63 eV, against a bar of 0.50 and 1.60 for predicting no change"}}, "known_limit": "Against 12 measured cases on GaN and SiC, ten of this method's conduction edges were within about 0.8 eV, as often high as low. MgO's was about 3 eV too low, and that of an oxide of Al and Ti 1.5 eV too high. So a change in the barrier for electrons between insulators was no better than predicting none.", "caveats": ["By our own rule, a cell is partly crystallised if its cations' strongest Bragg peak is over half a perfect crystal's. Glassy ones have 0.15 to 0.4 of it, and some lie between.", "The hybrid's gaps of these glasses can miss those of real films by about 2 eV either way. Silica's is 9.9 eV against a measured 8.9 (Afanas'ev and Stesmans, 2000), and MgO's barriers on GaN are 2.3 eV for holes and 0.1 for electrons, against a measured 1.2 and 2.8 (Supardan and colleagues, 2019)."], "quench_ps": 13.8, "partly_crystallised": false, "gap_ev": {"r2scan": 2.923, "hse06": 3.769, "dielectric_dependent_pbe0": 4.534, "dielectric_dependent_pbe0_with_vibrations": 4.33}, "cations": {"Mg": {"anions_around": 4.333, "median_bond_angstrom": 2.018}, "Nb": {"anions_around": 5.259, "median_bond_angstrom": 1.95}}, "largest_force_left_ev_angstrom": 0.041, "structure_from_learned_potential": {"lattice_angstrom": [[11.895, 0.0, 0.0], [0.0, 11.895, 0.0], [0.0, 0.0, 11.895]], "sites_fractional": [["O", 0.8926, 0.0333, 0.6597], ["O", 0.7377, 0.6027, 0.2595], ["O", 0.8524, 0.462, 0.0556], ["O", 0.5715, 0.9403, 0.6873], ["Nb", 0.2453, 0.3422, 0.9476], ["O", 0.9991, 0.154, 0.4739], ["O", 0.7777, 0.3677, 0.2539], ["Nb", 0.708, 0.2351, 0.3048], ["Nb", 0.7362, 0.5293, 0.5646], ["O", 0.6092, 0.2571, 0.4246], ["O", 0.2822, 0.8736, 0.977], ["Nb", 0.8633, 0.0769, 0.461], ["O", 0.6747, 0.601, 0.0172], ["O", 0.5363, 0.5466, 0.8461], ["O", 0.7407, 0.8394, 0.623], ["Mg", 0.6187, 0.9269, 0.5222], ["O", 0.7135, 0.0723, 0.5242], ["O", 0.9744, 0.0483, 0.8588], ["Nb", 0.8442, 0.1076, 0.7953], ["O", 0.1477, 0.6507, 0.374], ["O", 0.2102, 0.2562, 0.8132], ["O", 0.6094, 0.2105, 0.1947], ["Nb", 0.9991, 0.5098, 0.0244], ["N", 0.7886, 0.8193, 0.0451], ["Nb", 0.6884, 0.887, 0.7772], ["Nb", 0.2926, 0.8511, 0.8188], ["Nb", 0.9004, 0.3629, 0.7761], ["O", 0.8682, 0.4309, 0.61], ["Nb", 0.7236, 0.4892, 0.1581], ["O", 0.8844, 0.2459, 0.8787], ["O", 0.4504, 0.9457, 0.251], ["O", 0.8525, 0.8704, 0.8074], ["O", 0.6855, 0.6143, 0.6827], ["Mg", 0.5008, 0.4437, 0.5149], ["Nb", 0.3537, 0.9722, 0.3726], ["Nb", 0.4378, 0.0576, 0.6438], ["O", 0.0223, 0.4406, 0.4323], ["N", 0.6294, 0.5484, 0.4473], ["Nb", 0.1176, 0.5059, 0.3124], ["O", 0.8875, 0.9178, 0.4351], ["O", 0.2686, 0.5435, 0.2481], ["Nb", 0.8618, 0.7957, 0.5358], ["Nb", 0.3838, 0.9106, 0.0981], ["Nb", 0.9028, 0.769, 0.9388], ["Nb", 0.0193, 0.9278, 0.7533], ["O", 0.1104, 0.0604, 0.6896], ["O", 0.3187, 0.7703, 0.1733], ["O", 0.1797, 0.2066, 0.0334], ["O", 0.6416, 0.3922, 0.6018], ["O", 0.3562, 0.2331, 0.2387], ["O", 0.3872, 0.3516, 0.4437], ["N", 0.5434, 0.1747, 0.6626], ["O", 0.6603, 0.7989, 0.4226], ["O", 0.7816, 0.2306, 0.6996], ["O", 0.5169, 0.8675, 0.0304], ["Nb", 0.1643, 0.2009, 0.6733], ["Nb", 0.3995, 0.563, 0.7757], ["O", 0.2996, 0.4628, 0.8552], ["O", 0.1763, 0.3506, 0.3061], ["Nb", 0.291, 0.145, 0.1215], ["O", 0.81, 0.1074, 0.3135], ["N", 0.4537, 0.9855, 0.4986], ["O", 0.4442, 0.6697, 0.3631], ["O", 0.277, 0.8383, 0.3909], ["O", 0.0096, 0.6622, 0.0185], ["O", 0.3133, 0.1572, 0.6231], ["O", 0.1685, 0.8625, 0.7251], ["O", 0.2532, 0.0093, 0.1885], ["O", 0.373, 0.9787, 0.7713], ["O", 0.8468, 0.6437, 0.5025], ["O", 0.825, 0.2592, 0.4751], ["O", 0.978, 0.8138, 0.6319], ["O", 0.9892, 0.4564, 0.8658], ["N", 0.8447, 0.6496, 0.8578], ["O", 0.592, 0.7369, 0.1932], ["O", 0.635, 0.7698, 0.8651], ["Nb", 0.2721, 0.2674, 0.397], ["Nb", 0.2972, 0.6909, 0.304], ["O", 0.3739, 0.3066, 0.0261], ["O", 0.1615, 0.2843, 0.5225], ["N", 0.3611, 0.7176, 0.7847], ["Nb", 0.6075, 0.6772, 0.3479], ["O", 0.1428, 0.4335, 0.0265], ["Nb", 0.6635, 0.2318, 0.5855], ["Nb", 0.7031, 0.5778, 0.8472], ["O", 0.2675, 0.1052, 0.3994], ["Mg", 0.4826, 0.3114, 0.1541], ["N", 0.014, 0.2883, 0.6773], ["O", 0.416, 0.5196, 0.6313], ["O", 0.7541, 0.4356, 0.8199], ["O", 0.5793, 0.4427, 0.156], ["Nb", 0.645, 0.7613, 0.0472], ["O", 0.4006, 0.0657, 0.0415], ["O", 0.0405, 0.8442, 0.8881], ["O", 0.0226, 0.5167, 0.194], ["Nb", 0.9744, 0.3172, 0.5216], ["O", 0.7115, 0.0329, 0.8447]]}, "structure_after_r2scan": {"lattice_angstrom": [[11.58, -0.145, 0.14], [-0.145, 11.917, -0.032], [0.14, -0.032, 11.915]], "sites_fractional": [["O", 0.8887, 0.0248, 0.6685], ["O", 0.7307, 0.6009, 0.2671], ["O", 0.8453, 0.4609, 0.0554], ["O", 0.5749, 0.93, 0.7038], ["Nb", 0.2272, 0.3395, 0.9469], ["O", 0.0004, 0.1561, 0.461], ["O", 0.7667, 0.3696, 0.2622], ["Nb", 0.6968, 0.2326, 0.3059], ["Nb", 0.7365, 0.5284, 0.5734], ["O", 0.6005, 0.2417, 0.4329], ["O", 0.2866, 0.8698, 0.9818], ["Nb", 0.8613, 0.0761, 0.4426], ["O", 0.6722, 0.6098, 0.0317], ["O", 0.535, 0.5581, 0.8563], ["O", 0.748, 0.8366, 0.625], ["Mg", 0.6207, 0.9226, 0.536], ["O", 0.718, 0.0662, 0.5238], ["O", 0.9836, 0.0361, 0.8583], ["Nb", 0.8568, 0.1065, 0.8027], ["O", 0.1385, 0.6494, 0.3701], ["O", 0.2077, 0.2599, 0.807], ["O", 0.5983, 0.2099, 0.1955], ["Nb", 0.9877, 0.5292, 0.0076], ["N", 0.8112, 0.8221, 0.0517], ["Nb", 0.7015, 0.8808, 0.7811], ["Nb", 0.2596, 0.8447, 0.8231], ["Nb", 0.9028, 0.3634, 0.7711], ["O", 0.8661, 0.4283, 0.6075], ["Nb", 0.7203, 0.4885, 0.1622], ["O", 0.8979, 0.2479, 0.8782], ["O", 0.4425, 0.9604, 0.2553], ["O", 0.8728, 0.8462, 0.8063], ["O", 0.7065, 0.6175, 0.6992], ["Mg", 0.4953, 0.4427, 0.5214], ["Nb", 0.3541, 0.9738, 0.3856], ["Nb", 0.4338, 0.0465, 0.6594], ["O", 0.0149, 0.4392, 0.4229], ["N", 0.6242, 0.5555, 0.4633], ["Nb", 0.1095, 0.5088, 0.2973], ["O", 0.8894, 0.9193, 0.4241], ["O", 0.2649, 0.5508, 0.2377], ["Nb", 0.8595, 0.7929, 0.5208], ["Nb", 0.3847, 0.9146, 0.0968], ["Nb", 0.9273, 0.7717, 0.9458], ["Nb", 0.0267, 0.9259, 0.7325], ["O", 0.1017, 0.072, 0.675], ["O", 0.3245, 0.7746, 0.1765], ["O", 0.1618, 0.2019, 0.0252], ["O", 0.6367, 0.3881, 0.6046], ["O", 0.3465, 0.2293, 0.2275], ["O", 0.3879, 0.3611, 0.427], ["N", 0.5514, 0.1592, 0.6753], ["O", 0.6722, 0.7995, 0.4319], ["O", 0.7873, 0.2262, 0.7022], ["O", 0.5288, 0.8735, 0.0374], ["Nb", 0.1703, 0.2078, 0.6635], ["Nb", 0.3926, 0.565, 0.7844], ["O", 0.2919, 0.4659, 0.8611], ["O", 0.1707, 0.3531, 0.296], ["Nb", 0.2785, 0.1412, 0.1099], ["O", 0.8033, 0.108, 0.3013], ["N", 0.4526, 0.9754, 0.5129], ["O", 0.4414, 0.6726, 0.3677], ["O", 0.2682, 0.8403, 0.3901], ["O", 0.0403, 0.6784, 0.0232], ["O", 0.3223, 0.1551, 0.625], ["O", 0.176, 0.8814, 0.687], ["O", 0.2373, 0.0072, 0.1729], ["O", 0.3611, 0.9696, 0.7837], ["O", 0.8476, 0.6383, 0.4989], ["O", 0.821, 0.2553, 0.4714], ["O", 0.98, 0.8146, 0.6127], ["O", 0.9941, 0.4633, 0.8512], ["N", 0.864, 0.632, 0.9044], ["O", 0.6052, 0.7534, 0.2076], ["O", 0.6518, 0.7644, 0.8742], ["Nb", 0.2727, 0.2718, 0.3804], ["Nb", 0.2933, 0.6955, 0.3052], ["O", 0.3603, 0.3064, 0.0201], ["O", 0.1661, 0.2872, 0.514], ["N", 0.3297, 0.7122, 0.7902], ["Nb", 0.6081, 0.6795, 0.3578], ["O", 0.1206, 0.4332, 0.0208], ["Nb", 0.6661, 0.2279, 0.5914], ["Nb", 0.7039, 0.5787, 0.861], ["O", 0.2714, 0.1079, 0.3996], ["Mg", 0.4765, 0.3065, 0.1399], ["N", 0.0184, 0.2971, 0.6692], ["O", 0.4106, 0.5166, 0.642], ["O", 0.7527, 0.4383, 0.8264], ["O", 0.574, 0.4384, 0.1489], ["Nb", 0.6577, 0.7711, 0.0604], ["O", 0.4015, 0.0706, 0.0373], ["O", 0.0804, 0.8392, 0.8657], ["O", 0.0105, 0.5304, 0.1855], ["Nb", 0.9748, 0.3166, 0.5133], ["O", 0.7286, 0.0194, 0.859]]}, "run_times": ["r²SCAN and HSE06 on the channel's crystal in our DFT code (4 atoms): 11 s on 16 vCPUs (Intel Xeon).", "melt, quench and vibrations of the glass with PET-MAD, 6 runs (97 atoms): 2,249 to 3,621 s each on 4 vCPUs (AMD EPYC).", "r²SCAN relaxation of the glass in our DFT code, 6 runs (97 atoms): 188 to 632 s each on 16 vCPUs (Intel Xeon).", "levels of the glass in our DFT code, once with HSE06 and twice with dielectric-dependent PBE0, 6 runs (97 atoms): 363 to 1,350 s each on 16 vCPUs (Intel Xeon).", "melt and quench of the insulator on the channel with PET-MAD, 10 runs (284 atoms): 697 to 2,693 s each on 16 vCPUs (AMD EPYC, Intel Xeon).", "r²SCAN relaxation of the stack in our DFT code, 10 runs (374 atoms): 374 to 1,761 s each on 16 vCPUs (Intel Xeon)."]}